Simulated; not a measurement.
{"formula": "Ga2Sn2S5", "space_group": "Pna2_1", "property": "spontaneous polarisation and its reversal", "method": {"name": "r²SCAN, by the Berry phase along a path from a relaxed non-polar structure, at 0 K", "program": "The DFT code, with our own scripts for that structure, the path, the branch and the barrier", "known_error": "In our tests on 22 ferroelectric phases, the polarisation at 0 K was typically 28% from the one measured at finite temperature and usually too high, by half or more in all five with barriers under 5 meV per atom. At worst it was 6.6 times the measured one in SrBi₂Ta₂O₉ and 3.5 times in Sn₂P₂S₆, or 1.9 and 2.3 times other published values, which we took up only after seeing those misses. No measurement tests the barrier or the field."}, "notes": ["The polarisation by this route is the change from the reference, a non-polar structure halfway to the reversed crystal, on the one branch that the Berry phase follows over 8 points of a path from there to the crystal, which are interpolated and not relaxed. It is the charge that this route carries, and one that moves other atoms, or turns whole molecules, can give another size or the opposite sign.", "The reference was relaxed with its symmetry held, and is given with its own axes, origin and order of sites.", "The reference is the top of the path. Another route could be easier.", "Of six far references that were found, DFT was given only the one that a learned potential, PET-OMat, chose after relaxing each itself. No value here is the potential's.", "References were sought only in the crystal's primitive cell. An antipolar order that needs a larger cell wasn't tried, and could lie far lower, even below the crystal.", "Where a cation has a lone pair, as Pb, Bi and Sn can, r²SCAN can greatly overstate the polar distortion, as it did in PbTiO₃ and Sn₂P₂S₆.", "The values leave out spin–orbit coupling.", "The remaining notes are on the crystal's structure and ground state.", "The gap in r²SCAN is typically 20 to 30% too narrow, by our tests."], "caution": "Some of these results are doubtful; see the notes after them.", "structure": {"cell": {"a": 12.554, "b": 6.328, "c": 10.973}, "sites": [["Ga", "4a", 0.1815, 0.1546, 0], ["Ga", "4a", 0.2307, 0.6471, 0.1663], ["Sn", "4a", 0.0215, 0.4469, 0.5256], ["Sn", "4a", 0.0377, 0.0496, 0.297], ["S", "4a", 0.0059, 0.1438, 0.0588], ["S", "4a", 0.0597, 0.6469, 0.2416], ["S", "4a", 0.1736, 0.9802, 0.8157], ["S", "4a", 0.2131, 0.4904, 0.6424], ["S", "4a", 0.228, 0.4956, 0.9799]], "relaxed_in": "r²SCAN", "starting_structure": "a measured one from the Crystallography Open Database"}, "values": {"spontaneous_polarisation_μC_per_cm2": null, "switching_barrier_upper_bound_meV_per_atom": 140, "polar_well_depth_upper_bound_meV_per_atom": 52.4, "ideal_switching_field_upper_bound_MV_per_cm": 180, "polarisation_by_this_route_μC_per_cm2": 18.1, "its_components_along_the_axes_μC_per_cm2": {"c": 18.1}, "quanta_between_branches_μC_per_cm2": {"c": 20.2}, "shifts_along_the_polarisation_Å": {"Ga1": 0.31, "Ga2": 0.47, "Sn1": -0.24, "Sn2": -0.01, "S1": 0.12, "S2": -0.62, "S3": 0.2, "S4": 0.17, "S5": 0.13}, "reference_band_gap_eV": 0.45, "reference_energy_above_the_crystal_meV_per_atom": 140, "reference_structure": {"space_group": "Pnma", "cell": {"a": 12.452, "b": 10.997, "c": 6.126}, "sites": [["Ga", "8d", 0.1861, 0.0762, 0.4646], ["Sn", "4a", 0, 0, 0], ["Sn", "4c", 0.4207, 0.25, 0.0187], ["S", "4b", 0, 0, 0.5], ["S", "4c", 0.1478, 0.25, 0.6351], ["S", "4c", 0.4445, 0.25, 0.4224], ["S", "8d", 0.2169, 0.0797, 0.1012]]}}, "ground_state": {"method": "r²SCAN", "program": "dft", "energy_above_hull_meV_per_atom": 0, "magnetic_order": "none"}, "notes_on_the_results": {"notes": ["The polarisation is given as this route's and not as the crystal's, since the route carries so little charge for its barrier that a field is unlikely to drive it.", "The shifts of the crystal's sites run from the reference to the crystal, and are measured from the mean of the S atoms. The largest shift in any direction is 1.34 Å, of Ga.", "The ideal field comes from the path's steepest slope of the energy against the polarisation, with the whole crystal turning over at once. That is 3.5 times the path's mean slope, against 1.5 in a simple double well. Much of it may therefore arise because the points between the ends aren't relaxed. Real crystals switch at far lower fields, by moving the walls between domains, if they don't break down first.", "The path has a gap at every point that was calculated.", "The search went on to far references, which take a large shear, or a shift of over 1.2 Å for some atom or 0.56 Å as a root mean square. Their paths' values are printed only for comparison, since a real crystal may well not switch by so long a route.", "A far one, in space group Pbcn, lies 52.4 meV per atom above the crystal, which is lower than any near one, and so sets the depth of the polar well. Its unrelaxed path's barrier is 52.4 meV per atom, and it carries 18.1 μC/cm²."]}, "run_times": {"this_property": ["r²SCAN relaxation, 5 runs (36 atoms): from 17 s (54 k-points, 2 steps) to 36 s (12 k-points, 12 steps) on 16 vCPUs (AMD EPYC), summing to 2.3 min.", "r²SCAN single point with band energies, 5 runs (36 atoms): from 8 s (12 k-points, bands at 6 k-points) to 28 s (12 k-points, bands at 40 k-points) on 16 vCPUs (AMD EPYC), summing to 1.7 min.", "r²SCAN single point with Berry-phase polarisation, 18 runs (36 atoms, 24 k-points): 45 to 62 s each on 4 vCPUs (AMD EPYC), summing to 17 min.", "The learned potential PET-OMat, screening of polarisation-switching paths (36 atoms, 6 paths): 84 s on 4 vCPUs (AMD EPYC).", "Together these used 2.3 vCPU-hours."]}}